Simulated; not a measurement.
{"formula": "CaAg3Sn3", "space_group": "R-3", "property": "Bader charges", "method": {"name": "r²SCAN, with Bader's analysis of the density", "program": "our DFT code", "known_error": "In our tests on over 100 crystals, our DFT code's and VASP's mean charges of an element differed by 0.01 e in the median, and by about 0.3 e at most, in perchlorates, where our DFT code's match a calculation with all the electrons."}, "notes": ["A Bader charge is not an oxidation state: in a salt it's usually smaller, and in an alloy it also counts how the atoms share the space.", "Our own script averages the atoms' charges, and gives any maximum of the density on a bond between two like atoms of a non-metal or metalloid to those atoms.", "Electrons between the atoms, as in an electride, count as an atom's unless the density has a maximum there.", "The values leave out spin–orbit coupling.", "The remaining notes are on the crystal's structure and ground state.", "r²SCAN puts grey tin, the reference for Sn, about 0.1 eV per atom too far below white tin, the metal (against the real difference in Mehl et al., arXiv:2010.07168). So a metal's formation energy can be about 0.1 eV too high for each Sn atom, as our fit to measured intermetallics also finds, with a wide scatter. That changes its energy above the hull only where elemental Sn is a competing phase."], "structure": {"cell": {"a": 9.002, "c": 14.132}, "sites": [["Ca", "6c", 0, 0, 0.2341], ["Ag", "18f", 0.0566, 0.221, 0.4164], ["Sn", "18f", 0.0193, 0.7586, 0.0688]], "relaxed_in": "r²SCAN", "starting_structure": "a calculated one from the Alexandria database"}, "values": {"mean_charges_e": {"Ca": 1.39, "Ag": -0.3, "Sn": -0.16}, "mean_basin_volumes_Å3": {"Ca": 15.0, "Ag": 21.4, "Sn": 28.7}}, "ground_state": {"method": "r²SCAN", "program": "our DFT code", "energy_above_hull_meV_per_atom": 102, "magnetic_order": "none"}, "run_times": {"this_property": ["Our DFT code, r²SCAN single point with Bader charges (14 atoms, 7×7×7 k-mesh): 22 s on 16 vCPUs (Intel Xeon)."]}}